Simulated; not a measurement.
{"formula": "Mg14FeGa", "space_group": "Amm2", "property": "relaxed structure and formation energy", "method": {"name": "r²SCAN", "program": "dft", "known_error": "On magnetic metals in our tests, it missed measured formation enthalpies by 0.08 eV per atom and volumes by 2% on average. Its competing phases and elements may have used any of our builds. Put on one zero, their energies agreed within 0.13 meV per atom in nine of ten, but about one magnetic run in fifty ended in another state."}, "notes": ["A learned potential took the relaxation's first steps, and DFT finished it. No distortion of lower symmetry was looked for, except any that an order of spins or orbitals brings, so the crystal may be unstable against one.", "The hull is built from a list of measured and predicted phases of these elements, in the same method. Most of those were relaxed by a learned potential and then loosely by DFT, which in a few left the potential's cell as it was.", "In our tests the cohesive energies of 22 transition metals missed by 0.4 eV per atom on average, and a compound carries its elements' errors in proportion.", "The states at the Fermi level are averaged over about 0.1 eV.", "A label such as Mg1 counts that element's sites, in the structure's order.", "The formation energy is relative to hcp Mg, ferromagnetic bcc Fe and α-Ga.", "The relaxed crystal is itself among the listed phases, one from the Materials Project.", "r²SCAN puts the magnetic metals Cr, Fe and Co too low in energy beside many of their compounds, so one that has been made can seem unstable, most of all where that element is among its competing phases. In our tests, the formation energies of CoSb, Co₂P, Zr₂Co, HfCo₂, FeGe, FeSi and Cr₃Si lay about 0.1 to 0.2 eV per atom above measured ones, but those of Pt's alloys with Cr or Fe (CrPt₃, FePt, FePt₃ and Fe₃Pt) lay about as far below.", "r²SCAN can give a metal moments that are too large, or that the real one lacks, and can choose the wrong order."], "structure": {"cell": {"a": 10.008, "b": 6.309, "c": 10.693}, "sites": [["Mg", "2a", 0, 0, 0], ["Mg", "2a", 0, 0, 0.5007], ["Mg", "4c", 0.2514, 0, 0.6721], ["Mg", "4c", 0.2533, 0, 0.1684], ["Mg", "4d", 0, 0.2491, 0.2535], ["Mg", "4e", 0.5, 0.251, 0.7422], ["Mg", "8f", 0.2685, 0.2476, 0.9254], ["Fe", "2b", 0.5, 0, 0.9939], ["Ga", "2b", 0.5, 0, 0.5009]], "relaxed_in": "r²SCAN", "before_relaxation": {"source": "a calculated one from the Alexandria database", "space_group": "Amm2", "cell": {"a": 10.131, "b": 6.249, "c": 10.707}, "sites": [["Mg", "2a", 0, 0, 0], ["Mg", "2a", 0, 0, 0.4994], ["Mg", "4c", 0.2478, 0, 0.6695], ["Mg", "4c", 0.2554, 0, 0.1663], ["Mg", "4d", 0, 0.2485, 0.253], ["Mg", "4e", 0.5, 0.2499, 0.7418], ["Mg", "8f", 0.2695, 0.2454, 0.9233], ["Fe", "2b", 0.5, 0, 1], ["Ga", "2b", 0.5, 0, 0.502]]}}, "values": {"formation_energy_eV_per_atom": 0.057, "energy_above_hull_meV_per_atom": 88, "cohesive_energy_eV_per_atom": 1.91, "band_gap_eV": 0.0, "states_at_fermi_level_per_eV_per_atom": 0.39, "unenhanced_sommerfeld_coefficient_mJ_per_K2_per_mol_of_atoms": 0.92, "density_g_per_cm3": 2.29, "volume_Å3_per_atom": 21.1, "magnetic_order": "antiferromagnetic", "kind_of_order_is_decided_in_this_method": true, "net_moment_μB_per_formula_unit": 0.0, "dimensions_of_bonding": 3, "is_polar": true, "nearest_neighbours_Å": {"Mg–Fe": 2.89, "Mg–Ga": 2.92, "Mg–Mg": 3.03}, "neighbours": {"Mg1, Mg2 and Mg5": "12 Mg at 3.07 to 3.26 Å [anticuboctahedron]", "Mg3": "11 Mg at 3.04 to 3.15 Å and 1 Ga at 3.09 Å [anticuboctahedron]", "Mg4": "11 Mg at 3.03 to 3.18 Å and 1 Fe at 3.09 Å [anticuboctahedron]", "Mg6": "2 Ga at 3.03 and 3.18 Å, 8 Mg at 3.03 to 3.17 Å and 2 Fe at 3.08 and 3.12 Å [anticuboctahedron]", "Mg7": "1 Fe at 2.89 Å, 1 Ga at 2.92 Å and 10 Mg at 3.03 to 3.26 Å [anticuboctahedron]", "Fe": "10 Mg at 2.89 to 3.12 Å and 2 Ga at 3.16 Å [anticuboctahedron]", "Ga": "10 Mg at 2.92 to 3.18 Å and 2 Fe at 3.16 Å [anticuboctahedron]"}, "lowest_mixture_of_other_formulas": [{"formula": "Mg", "share_of_atoms": 0.75}, {"formula": "Mg5Ga2", "space_group": "Ibam", "share_of_atoms": 0.175, "formation_energy_eV_per_atom": -0.142, "structure_is_from": "the Materials Project"}, {"formula": "Fe5Ga", "space_group": "C2/m", "share_of_atoms": 0.075, "formation_energy_eV_per_atom": -0.09, "structure_is_by_analogy": true}], "energy_above_that_mixture_meV_per_atom": 88}, "notes_on_the_results": {"notes": ["Another structure of this formula, one from the Materials Project in space group P-6m2, is level with the crystal, and has nearly the same volume."]}, "run_times": {"relaxation_and_ground_state": ["The learned potential PET-OMat, first guess at the structure, which DFT may not use (16 atoms): 13 s on 4 vCPUs (AMD EPYC).", "r²SCAN single point (16 atoms, 32 k-points, spin-polarised): 5.2 min on 4 vCPUs (Intel Xeon).", "r²SCAN relaxation, 4 runs (spin-polarised): from 57 s (16 atoms, 120 k-points, 5 steps) to 3.1 min (16 atoms, 768 k-points, 5 steps) on 16 vCPUs, summing to 7.0 min.", "r²SCAN single point (16 atoms, 108 k-points, light settings): 23 s on 4 vCPUs (Intel Xeon).", "r²SCAN single point, 11 runs (spin-polarised): from 12 s (16 atoms, 108 k-points, light settings) to 2.7 min (32 atoms, 384 k-points) on 16 vCPUs, summing to 10 min.", "r²SCAN single point with band energies (32 atoms, 384 k-points, bands at 84 k-points, spin-polarised): 5.5 min on 16 vCPUs (Intel Xeon).", "Together these used 6.5 vCPU-hours."]}}